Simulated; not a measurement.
{"formula": "CuSn(PO4)2", "space_group": "P2_1/m", "property": "relaxed structure and formation energy", "method": {"name": "r²SCAN", "program": "dft", "known_error": "On oxides and halides in our tests, it missed measured formation enthalpies by 0.07 eV per atom and volumes by 1% on average. Its competing phases and elements may have used any of our builds. Put on one zero, their energies agreed within 0.13 meV per atom in nine of ten, but about one magnetic run in fifty ended in another state."}, "notes": ["The values with spin–orbit coupling rest on a further run, with no atom moved and the spins started along c. All the others leave it out.", "The hull is built from a list of measured and predicted phases of these elements, in the same method. Most of those were relaxed by a learned potential and then loosely by DFT, which in a few left the potential's cell as it was.", "In our tests the cohesive energies of 22 transition metals missed by 0.4 eV per atom on average, and a compound carries its elements' errors in proportion.", "A label such as P1 counts that element's sites, in the structure's order.", "The formation energy is relative to fcc Cu, grey Sn, black P (measured enthalpies usually start from red P or else from white P, which lies higher) and O₂ molecules.", "Our list of phases has no other structure of this formula, so none was compared.", "The relaxed crystal is itself among the listed phases, one from the Materials Project.", "Its gap is called direct or indirect in the zone of the magnetic cell, which is twice as large as the crystal's primitive cell and folds its bands.", "r²SCAN can choose the wrong magnetic order, or give one to a crystal that really has none."], "caution": "Some of these results are doubtful; see the notes after them.", "values": {"formation_energy_eV_per_atom": -1.971, "energy_above_hull_meV_per_atom": 30, "cohesive_energy_eV_per_atom": 5.03, "band_gap_eV": 1.74, "gap_is_direct": false, "least_direct_gap_eV": 1.76, "density_g_per_cm3": 4.27, "volume_Å3_per_atom": 12.05, "magnetic_order": "antiferromagnetic", "kind_of_order_is_decided_in_this_method": true, "net_moment_μB_per_formula_unit": 0.0, "formation_energy_with_spin_orbit_eV_per_atom": -1.969, "band_gap_with_spin_orbit_eV": 1.72, "dimensions_of_bonding": 3, "is_polar": false, "nearest_neighbours_Å": {"P–O": 1.5, "Cu–O": 1.88, "Sn–O": 2.01}, "neighbours": {"Cu": "6 O (4 at 1.88 to 2.00 and 2 at 2.62 Å)", "Sn": "6 O (2 at 2.01, 2 at 2.05 and 2 at 2.15 Å) [SnO₆ octahedron, angles 66 to 118°]", "P1 and P2": "4 O at 1.50 to 1.57 Å", "O1 and O3": "1 P at 1.52 to 1.54 Å and 1 Sn at 2.01 Å (P–O–Sn 131 to 141°)", "O2 and O4": "1 P at 1.50 to 1.52 Å and 1 Cu at 1.88 to 1.89 Å (P–O–Cu 126 to 133°)", "O5": "1 P at 1.57 Å, 1 Cu at 2.00 Å and 1 Sn at 2.15 Å", "O6": "1 P at 1.56 Å, 1 Sn at 2.05 Å (P–O–Sn 127°) and 1 Cu at 2.62 Å"}, "shortest_distances_of_other_pairs_Å": {"Cu–Sn": 3.74}, "lowest_mixture_of_other_formulas": [{"formula": "SnP2O7", "space_group": "P-1", "share_of_atoms": 0.556, "formation_energy_eV_per_atom": -2.238, "structure_is_from": "the Materials Project"}, {"formula": "Cu3(PO4)2", "space_group": "P-1", "share_of_atoms": 0.361, "formation_energy_eV_per_atom": -1.667, "structure_is_from": "the Materials Project"}, {"formula": "SnO2", "space_group": "P4_2/mnm", "share_of_atoms": 0.083, "formation_energy_eV_per_atom": -1.869, "structure_is_from": "the Materials Project"}], "energy_above_that_mixture_meV_per_atom": 30}, "structure": {"cell": {"a": 4.905, "b": 5.986, "c": 9.867, "beta": 92.96}, "sites": [["Cu", "2e", 0.1236, 0.25, 0.2072], ["Sn", "2e", 0.4368, 0.25, 0.7162], ["P", "2e", 0.6157, 0.25, 0.4052], ["P", "2e", 0.8953, 0.25, 0.9063], ["O", "2e", 0.1964, 0.25, 0.875], ["O", "2e", 0.3086, 0.25, 0.3791], ["O", "2e", 0.6826, 0.25, 0.5595], ["O", "2e", 0.8667, 0.25, 0.0572], ["O", "4f", 0.2676, 0.5548, 0.1673], ["O", "4f", 0.2481, 0.5428, 0.6585]], "relaxed_in": "r²SCAN", "before_relaxation": {"source": "a calculated one from the Materials Project", "space_group": "P2_1/m", "cell": {"a": 4.957, "b": 6.095, "c": 10.056, "beta": 91.91}, "sites": [["Cu", "2e", 0.1033, 0.25, 0.2072], ["Sn", "2e", 0.4618, 0.25, 0.718], ["P", "2e", 0.5894, 0.25, 0.3982], ["P", "2e", 0.917, 0.25, 0.9047], ["O", "2e", 0.2213, 0.25, 0.8797], ["O", "2e", 0.2826, 0.25, 0.3797], ["O", "2e", 0.6745, 0.25, 0.5488], ["O", "2e", 0.8661, 0.25, 0.0524], ["O", "4f", 0.2392, 0.5567, 0.1713], ["O", "4f", 0.2756, 0.5458, 0.6685]]}}, "notes_on_the_results": {"notes": ["DFT reaches this structure both by itself and after a learned potential has taken the relaxation's first steps. No distortion of lower symmetry was looked for, except any that an order of spins or orbitals brings, so the crystal may be unstable against one.", "Through its 6 O, Cu shares an edge with 1 P, and corners with 4 Sn and 4 P. Through its 6 O, Sn shares an edge with 1 P, and corners with 4 Cu and 4 P. Through its 4 O, P1 shares an edge with 1 Cu, and corners with 1 Cu and 3 Sn. Through its 4 O, P2 shares an edge with 1 Sn, and corners with 3 Cu and 1 Sn.", "Without a U, the gap in r²SCAN of a compound with moments on an open d shell can be several times too narrow."]}, "run_times": {"relaxation_and_ground_state": ["The learned potential PET-MAD, first guess at the structure, which DFT may not use (24 atoms): 15 s on 4 vCPUs (AMD EPYC).", "r²SCAN single point, 7 runs (24 atoms): from 14 s (32 k-points, spin-polarised, light settings) to 35 s (36 k-points, spin-polarised, light settings) on 4 vCPUs (AMD EPYC), summing to 2.5 min.", "r²SCAN single point, 13 runs (spin-polarised): from 9 s (24 atoms, 36 k-points) to 40 s (48 atoms, 64 k-points) on 16 vCPUs (AMD EPYC), summing to 3.8 min.", "r²SCAN relaxation, 2 runs (24 atoms, spin-polarised, 7 steps): 14 s (24 k-points) and 21 s (36 k-points) on 16 vCPUs (AMD EPYC).", "r²SCAN single point with band energies, 3 runs (48 atoms, spin-polarised): from 24 s (12 k-points, bands at 13 k-points) to 2.2 min (64 k-points, bands at 103 k-points) on 16 vCPUs (AMD EPYC), summing to 4.1 min.", "r²SCAN+SOC single point with band energies (48 atoms, 12 k-points, bands at 13 k-points): 8.2 min on 16 vCPUs (AMD EPYC).", "Together these used 4.6 vCPU-hours."]}}